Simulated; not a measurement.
{"formula": "Ag2MgNiF6", "space_group": "Fm-3m", "property": "phonon spectrum", "method": {"name": "harmonic phonons by finite displacements in r²SCAN+U", "program": "Our DFT code for the forces and phonopy 4.13 for the interpolation, with our own scripts for the force constants and sums", "known_error": "In our tests of r²SCAN, 11 of 136 crystals with a measured structure had an imaginary mode, and in 7 crystals whose lowest mode was at 20i to 73i cm⁻¹, VASP's lay within 9 cm⁻¹ of it."}, "notes": ["The force constants are from frozen waves at 4 distinct wavevectors, on a superlattice that is at least 11 Å across.", "Its magnetic state has less symmetry than its space group, as has any distortion that comes with it, which can split modes, and where it makes two kinds of one named point, the softer is listed.", "The LO–TO splitting is from Born charges and ε∞ found by perturbation theory in our DFT code with PBEsol+U, on the crystal as relaxed in PBEsol+U, with a U of 6.2 eV on Ni, so the longitudinal modes and the highest frequency are less sure than the rest.", "The optical frequencies at Γ are without the shift of the longitudinal modes.", "The zone's boundary is listed only where a wave doubles the cell.", "The dispersion's lines are in the reciprocal axes of the conventional cell, and run from Γ up to the wave that doubles the primitive cell. A point with * is interpolated, which is least sure for the lowest branches, and can make a real mode imaginary. At ζ = 0 the longitudinal modes have their shift for that direction. The moments make some equivalent directions unlike. Each line is only one of those, and its indices don't say which.", "A negative frequency is an imaginary one.", "The remaining notes are on the crystal's structure and ground state.", "In our tests on five chlorides and bromides, the gap in r²SCAN with a U was up to 1.5 eV too narrow. We have tested no fluoride, whose gap may be several eV too narrow.", "r²SCAN+U can choose the wrong magnetic order, or give one to a crystal that really has none."], "caution": "Some of these results are doubtful; see the notes after them.", "structure": {"cell": {"a": 7.862}, "sites": [["Ag", "8c", 0.25, 0.25, 0.25], ["Mg", "4a", 0, 0, 0], ["Ni", "4b", 0.5, 0.5, 0.5], ["F", "24e", 0.248, 0, 0]], "relaxed_in": "r²SCAN+U (U = 2.4 eV on Ni)", "starting_structure": "a calculated one from the Alexandria database"}, "values": {"has_imaginary_modes": true, "most_imaginary_frequency_cm-1": -123, "most_imaginary_at": "Γ", "highest_frequency_cm-1": 597, "optical_frequencies_at_gamma_cm-1": [-123, -123, -123, 54, 54, 54, 65, 65, 65, 134, 134, 134, 227, 227, 227, 247, 247, 247, 359, 359, 359, 419, 419, 528, 528, 528, 567], "highest_longitudinal_frequency_at_gamma_cm-1": 582, "frequencies_at_zone_boundary_cm-1": {"X": [-120, 47, 47, 47, 56, 56, 79, 79, 90, 127, 127, 138, 160, 160, 167, 170, 170, 202, 202, 220, 271, 367, 367, 403, 419, 499, 526, 527, 527, 539], "L": [31, 46, 47, 49, 49, 52, 53, 53, 54, 54, 64, 66, 185, 185, 195, 196, 196, 220, 240, 240, 289, 311, 311, 353, 466, 466, 505, 505, 556, 597]}, "dispersion_cm-1": {"(ζ, 0, 0)": {"ζ = 0": [-123, -123, -123, 0, 0, 0, 54, 54, 54, 65, 65, 112, 134, 134, 134, 227, 227, 247, 247, 247, 291, 359, 359, 363, 419, 419, 528, 528, 567, 582], "ζ = 1/2*": [-122, -60, -60, 40, 40, 51, 56, 56, 71, 71, 76, 136, 136, 136, 173, 216, 216, 227, 227, 250, 259, 346, 364, 364, 419, 465, 527, 527, 547, 576], "ζ = 1": [-120, 47, 47, 47, 56, 56, 79, 79, 90, 127, 127, 138, 160, 160, 167, 170, 170, 202, 202, 220, 271, 367, 367, 403, 419, 499, 526, 527, 527, 539]}, "(ζ, ζ, 0)": {"ζ = 0": [-123, -123, -123, 0, 0, 0, 54, 54, 54, 65, 65, 112, 134, 134, 134, 227, 227, 247, 247, 247, 291, 359, 359, 363, 419, 419, 528, 528, 567, 582], "ζ = 1/2*": [-68, -39, 40, 45, 47, 51, 53, 57, 62, 71, 89, 134, 137, 149, 194, 202, 207, 221, 230, 249, 268, 311, 345, 375, 447, 466, 505, 527, 549, 584], "ζ = 1": [-120, 47, 47, 47, 56, 56, 79, 79, 90, 127, 127, 138, 160, 160, 167, 170, 170, 202, 202, 220, 271, 367, 367, 403, 419, 499, 526, 527, 527, 539]}, "(ζ, ζ, ζ)": {"ζ = 0": [-123, -123, -123, 0, 0, 0, 54, 54, 54, 65, 65, 112, 134, 134, 134, 227, 227, 247, 247, 247, 291, 359, 359, 363, 419, 419, 528, 528, 567, 582], "ζ = 1/4*": [-100, -95, -95, 39, 39, 54, 54, 56, 67, 81, 81, 115, 138, 146, 146, 226, 226, 237, 238, 244, 290, 333, 333, 357, 443, 443, 519, 519, 560, 591], "ζ = 1/2": [31, 46, 47, 49, 49, 52, 53, 53, 54, 54, 64, 66, 185, 185, 195, 196, 196, 220, 240, 240, 289, 311, 311, 353, 466, 466, 505, 505, 556, 597]}}, "density_of_states": {"bin_width_cm-1": 40, "percent_of_modes": [2, 23, 8, 7, 8, 11, 5, 2, 5, 4, 2, 5, 4, 7, 3], "percent_imaginary": 5.7}, "mean_frequency_cm-1": null, "zero_point_energy_meV_per_atom": null, "vibrational_entropy_J_per_K_mol_atoms": null, "isochoric_heat_capacity_J_per_K_mol_atoms": null}, "ground_state": {"method": "r²SCAN+U", "program": "our DFT code", "energy_above_hull_meV_per_atom": 24, "magnetic_order": "antiferromagnetic"}, "notes_on_the_results": {"notes": ["There are imaginary modes at 3 of the 4 wavevectors that were calculated. The lowest calculated mode is 123i cm⁻¹ at Γ. It has 100% of its kinetic energy on F. F moves furthest. So the crystal would distort at 0 K, unless zero-point motion prevents it. Heat can make such a structure stable, which harmonic phonons can't show.", "The sums over the modes don't count as values, since they need every mode to be real. With every imaginary mode, which is 5.7% of all, taken as a real one of the same size, the sums over the zone give a mean frequency of 227 cm⁻¹, a zero-point energy of 42.1 meV per atom, and at 298 K an entropy of 32.8 and a heat capacity of 21.8 J/(K·mol of atoms). The lowest gap in the spectrum runs from 291 to 311 cm⁻¹.", "The forces are those of its calculated antiferromagnetic order at 0 K."]}, "run_times": {"this_property": ["Our DFT code, r²SCAN+U single point (20 atoms, 64 k-points, spin-polarised): 34 s on 4 vCPUs (AMD EPYC).", "Our DFT code, r²SCAN+U single point, 29 runs (spin-polarised): from 20 s (20 atoms, 64 k-points) to 65 s (40 atoms, 32 k-points) on 16 vCPUs (AMD EPYC), summing to 17 min.", "Our DFT code, PBEsol+U single point (20 atoms, 36 k-points, spin-polarised): 14 s on 4 vCPUs (AMD EPYC).", "Our DFT code, PBEsol+U relaxation (20 atoms, 36 k-points, spin-polarised, 5 steps): 20 s on 4 vCPUs (AMD EPYC).", "Our DFT code, PBEsol+U relaxation (20 atoms, 150 k-points, spin-polarised, 2 steps): 10 s on 16 vCPUs (AMD EPYC).", "Our DFT code, PBEsol+U single point with band energies (20 atoms, 150 k-points, bands at 48 k-points, spin-polarised): 13 s on 16 vCPUs (AMD EPYC).", "Our DFT code, PBEsol+U single point with band energies (20 atoms, 150 k-points, bands at 8 k-points, spin-polarised): 22 s on 4 vCPUs (AMD EPYC).", "Our DFT code, PBEsol+U DFPT permittivity and Born charges with their ground state (20 atoms, 64 k-points, further k-points of its own for the field's response, spin-polarised): 44 s on 16 vCPUs (AMD EPYC).", "phonopy, phonon spectrum and thermal properties from given force constants (10 atoms): 4 s on 4 vCPUs (AMD EPYC).", "phonopy, phonon density of states from given force constants (10 atoms): 2 s on 4 vCPUs (AMD EPYC).", "phonopy, phonon dispersion from given force constants (10 atoms): 2 s on 4 vCPUs (AMD EPYC).", "Together these used 5.0 vCPU-hours."]}}